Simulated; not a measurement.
{"formula": "K3LiMn2Br9", "space_group": "P-3m1", "property": "electric field gradients and quadrupole couplings", "method": {"name": "r²SCAN+U+rVV10 (U = 1.7 eV on Mn)", "program": "dft", "known_error": "In our tests on 74 crystals, none a known magnet or with a U, 83 quadrupole couplings lay typically 10% from the measured ones, but small ones can be far off, and in four salts with nearly degenerate d orbitals Fe's Mössbauer splittings were mostly 1.6 to 3 times too large."}, "notes": ["The gradients are for atoms at rest. Vzz is the tensor's principal value of largest size. A coupling is the size of eQVzz/h, for the isotope's tabulated quadrupole moment Q (Stone, IAEA, INDC(NDS)-0833, 2021). A site's number counts its element's sites in the structure's order.", "The gradients are those of the magnetic state, whose order, uneven filling of the orbitals or slight distortion can give a site a gradient or an asymmetry that the structure's symmetry forbids. Where it makes a site's atoms differ, the largest is given. An NQR line leaves out the hyperfine field of that order, which would split it.", "The remaining notes are on the crystal's structure and ground state.", "r²SCAN+U+rVV10 can choose the wrong magnetic order, or give one to a crystal that really has none."], "caution": "Some of these results are doubtful; see the notes after them.", "values": {"sites": {"K1": {"Vzz_1e21_V_per_m2": -0.3, "asymmetry": 0.0, "isotope": "39K", "quadrupole_coupling_size_MHz": 0.437, "highest_NQR_line_MHz": 0.218}, "K2": {"Vzz_1e21_V_per_m2": 0.18, "asymmetry": 0.0, "isotope": "39K", "quadrupole_coupling_size_MHz": 0.258, "highest_NQR_line_MHz": 0.129}, "Li": {"Vzz_1e21_V_per_m2": 0.0}, "Mn": {"Vzz_1e21_V_per_m2": 0.44, "asymmetry": 0.0, "isotope": "55Mn", "quadrupole_coupling_size_MHz": 3.5, "highest_NQR_line_MHz": 1.05}, "Br1": {"Vzz_1e21_V_per_m2": 34.0, "asymmetry": 0.02, "Vzz_axis": "towards a neighbouring Mn", "isotope": "79Br", "quadrupole_coupling_size_MHz": 254, "highest_NQR_line_MHz": 127}, "Br2": {"Vzz_1e21_V_per_m2": 22.3, "asymmetry": 0.01, "Vzz_axis": "along its bonds to Li and Mn", "isotope": "79Br", "quadrupole_coupling_size_MHz": 166, "highest_NQR_line_MHz": 83.1}}}, "structure": {"cell": {"a": 7.378, "c": 9.085}, "sites": [["K", "1a", 0, 0, 0], ["K", "2d", "1/3", "2/3", 0.3477], ["Li", "1b", 0, 0, 0.5], ["Mn", "2d", "1/3", "2/3", 0.826], ["Br", "3e", 0.5, 0, 0], ["Br", "6i", 0.167, 0.833, 0.6717]], "relaxed_in": "r²SCAN+U+rVV10 (U = 1.7 eV on Mn)", "starting_structure": "a calculated one from the Alexandria database"}, "ground_state": {"method": "r²SCAN+U+rVV10", "program": "dft", "energy_above_hull_meV_per_atom": 54, "magnetic_order": "ferromagnetic"}, "notes_on_the_results": {"notes": ["By Löwdin's projections, Br1's p orbital along the axis of Vzz holds 1.70 electrons, and the two across it 1.95 each on average; Br2's p orbital along the axis of Vzz holds 1.76 electrons, and the two across it 1.94 each on average. These counts move charge from anions to cations, so they compare only between sites with like neighbours, and to about 0.03 electron. In our tests such counts followed large changes of a gradient, but not always those of about 10%.", "At Li, Vzz is under 0.005 in size, and is counted as zero.", "At K1, K2 and Mn, a coarser mesh of k-points may change the gradient by up to a quarter, or by 0.04 × 10²¹ V/m² where it is small.", "The remaining notes are on the crystal's structure and ground state.", "The electrons with a U may settle in several states, and this is the lowest that a search found in this cell.", "The ground state's Fermi level lies about 0.3 eV below a gap of about 2.9 eV, with 1 hole between them for every 15 atoms.", "The crystal comes out as a metal with its U, which suits insulators: a U favours moments, and an order of charges or orbitals that would open a gap can be missed."]}, "run_times": {"this_property": ["r²SCAN+U+rVV10 single point with electric field gradients, 2 runs (15 atoms, spin-polarised): 33 s (288 k-points) and 72 s (525 k-points) on 16 vCPUs (Intel Xeon).", "r²SCAN+U+rVV10 single point (15 atoms, 288 k-points, spin-polarised): 53 s on 16 vCPUs (Intel Xeon).", "Together these used 42 vCPU-minutes."]}}